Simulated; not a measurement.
{"formula": "LiYGe2O6", "space_group": "C2/c", "property": "refractive index and optical absorption", "method": {"name": "r²SCAN by independent particles, moved to HSE06's gap, without excitons, local fields, phonons or spin–orbit coupling", "program": "dft", "known_error": "In our tests on 54 crystals with direct gaps over 1.2 eV, it missed the refractive index measured below the gap by 3% on average, while Abbe numbers were about a quarter too high, and absorption near the edge was often only half the measured."}, "notes": ["The remaining notes are on the crystal's structure and ground state.", "The gap in r²SCAN is typically 20 to 30% too narrow, by our tests."], "values": {"refractive_index_at_long_wavelengths": 1.73, "electronic_permittivity": 2.99, "refractive_index_at_589_nm": 1.75, "refractive_index_at_589_nm_by_polarisation": {"perpendicular to the bc plane": 1.74, "along b": 1.76, "along c": 1.76}, "birefringence_at_long_wavelengths": 0.022, "birefringence_at_589_nm": 0.022, "abbe_number": 51, "onset_of_direct_absorption_at_1_per_μm_eV": 5.75, "onset_above_band_gap_eV": 0.16, "onset_of_direct_absorption_at_10_per_μm_eV": 6.45, "direct_absorption_at_589_nm_per_μm": 0, "efficiency_of_an_ideal_solar_cell_0.5_μm_thick_by_direct_absorption_percent": 0.0}, "structure": {"cell": {"a": 10.124, "b": 9.638, "c": 5.657, "beta": 110.3}, "sites": [["Li", "4e", 0, 0.2271, 0.25], ["Y", "4e", 0, 0.8862, 0.25], ["Ge", "8f", 0.1936, 0.4164, 0.7091], ["O", "8f", 0.1193, 0.2577, 0.6025], ["O", "8f", 0.1209, 0.0787, 0.1643], ["O", "8f", 0.1388, 0.4584, 0.9671]], "relaxed_in": "r²SCAN", "starting_structure": "a calculated one from the Alexandria database"}, "ground_state": {"method": "r²SCAN", "program": "dft", "energy_above_hull_meV_per_atom": 43, "magnetic_order": "none"}, "notes_on_the_results": {"notes": ["Every transition is moved up by 1.15 eV, which makes the least direct gap 5.71 eV, as in HSE06. The band gap in HSE06 is 5.59 eV, and without phonons nothing is absorbed between the two.", "The transition across r²SCAN's least direct gap, at Γ, is allowed: its Kane energy 2|p|²/m is 2.08 eV, as a mean over polarisations. Another strong transition lies only 0.13 eV higher, and isn't counted.", "Some polarisation reaches 1 per μm at 5.71 eV, and at 6.04 eV all of them do, a spread of 0.33 eV. The first polarisation lies at 13° from a and the last at 34° from c, 89° apart.", "Up to 13 eV, the mean ε₂, smoothed by 0.1 eV, has peaks of 3.5 at 9.1 eV and 3.8 at 11.6 eV.", "The onsets share the error of HSE06's gap. In our tests on crystals other than halides to which it gave 4 to 6 eV, HSE06 missed 14 measured band gaps by 0.4 eV on average, nearly always too narrow, and 28 edges of absorption by as much, either way."]}, "run_times": {"this_property": ["HSE06 single point with band energies (20 atoms, 24 k-points, bands at 3 k-points): 10 s on 16 vCPUs (AMD EPYC).", "r²SCAN single point with independent-particle optics (20 atoms, 75 k-points, 146 bands, k·p interpolation between the k-points): 84 s on 4 vCPUs (Intel Xeon).", "r²SCAN single point with independent-particle optics (20 atoms, 75 k-points, 1 k-point for the optics, 47 empty bands): 33 s on 4 vCPUs (Intel Xeon).", "Together these used 10 vCPU-minutes."]}}